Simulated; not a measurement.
{"reaction": "BiH2(OMe) → BiH2 + OMe", "what": "Loss of OMe from dihydrido(methoxo)bismuth as a radical, in the gas", "ligands": {"OMe": "methoxo"}, "about": "Each species is calculated as one uncharged molecule in vacuum, in its lowest form found, whatever its form in a real solid, liquid or vapour. Molecules are chosen to fill series, and some have never been made.", "series": ["Loss of OMe from MH2(OMe) as a radical, in the gas", "Loss of X from BiH2X as a radical, in the gas", "Loss of OMe from Bi(OMe)Z2 as a radical, in the gas"], "method": {"program": "The DFT code, in Gaussian basis sets, with all electrons and scalar relativity (X2C).", "structures": "Shapes, conformers and spins were searched with the learned potential OrbMol-v2. The lowest few of each spin were then relaxed in PBE0-D3(BJ), which also gave the harmonic vibrations. That used x2c-TZVPPall on C and H, and the energies' basis on other atoms.", "energies": "Single points on those structures, each with a search for lower electronic states, in x2c-TZVPPall (quadruple zeta from K on) with added diffuse functions, and with no counterpoise correction. Open shells are unrestricted, and so is a singlet where that lowers it. Each species has the spin that is lowest in ωB97M-V, which is the main method. ωB97M(2) is a double hybrid.", "CCSD(T)": "On restricted Hartree–Fock orbitals, in x2c-TZVPPall, plus MP2's change on going to x2c-QZVPPall with added diffuse functions. Hf to Hg instead have cc-pwCVTZ-PP and cc-pwCVQZ-PP, with core potentials. The valence is correlated, with any shells just under it, and the rest is frozen. It isn't extrapolated to a complete basis.", "thermal_terms": "An ideal gas at 1 bar, of rigid rotors with PBE0-D3(BJ)'s unscaled harmonic vibrations. The entropy of modes under about 100 cm⁻¹ is damped by Grimme's formula. Only one conformer counts, so entropies and free energies of floppy molecules are rough. All the methods share these terms, and the spin–orbit shift.", "charges_and_bond_orders": "Intrinsic charges and spin populations come from the DFT code's own form of intrinsic atomic orbitals, and bond orders are Wiberg–Mayer indices in similar orbitals.", "spin_orbit_coupling": "Its shift is that of self-consistent two-component PBE0, in a triple-zeta basis with spin–orbit core potentials on heavy atoms. A light degenerate radical has its first-order lowering instead, and a free F, Cl or Br atom has its hydride's shift plus that lowering (an atom's from the DFT code's built-in PBE atom)."}, "check_against_measurements": "This reaction counts as unchecked, as the check had too few cases like it. On 36 measured main-group bond enthalpies (nearly all to H, halogens or alkyls, and none of them to Ga or In), ωB97M-V is off by a mean of 10 kJ/mol (3.1%), and passes the marks that were set beforehand.", "check_of_the_search": "Of 139 random reactions that were searched again, with 2.5 times the effort and other random starts, 0 of 263 species and 2 of 32 saddles came out over 4 kJ/mol lower. The largest fall in a barrier was 41 kJ/mol (13%). The reaction enthalpies moved by a mean of 0.1 kJ/mol (0.04%). That leaves out 1 whose repeat hadn't ended.", "products_less_reactants": {"enthalpy_at_298_K_kJ_per_mol": {"ωB97M-V": 222.6, "PBE0-D3(BJ)": 215.1, "r²SCAN-D4": 212.7, "ωB97M(2)": 233.9, "CCSD(T)": 233.5}, "agreement": "The 5 values agree on its sign. They span 21 kJ/mol, or 10% of ωB97M-V's.", "its_parts_kJ_per_mol": {"ωB97M-V electronic energy": 247.9, "spin–orbit shift": -10.8, "PBE0-D3(BJ) zero-point energy": -19.2, "heating to 298 K": 4.8}, "PBE0-D3(BJ)_entropy_at_298_K_J_per_mol_K": 158, "ωB97M-V_Gibbs_energy_at_1_bar_kJ_per_mol": {"298 K": 176, "500 K": 144, "700 K": 112}, "D3(BJ)_dispersion's_part_of_PBE0's_value_kJ_per_mol": 6.8}, "the_broken_bond_in_PBE0-D3(BJ)": {"ligand": "OMe", "distances_Å": {"Bi–O": 2.064}, "bond_order": 0.76, "relaxed_force_constant_N_per_m": 270, "ligand's_intrinsic_charge_e": -0.47, "ligand's_Bader_charge_e": -0.59, "electronic_energy_to_part_the_unrelaxed_fragments_kJ_per_mol": 245, "their_relaxation_afterwards_kJ_per_mol": {"the rest": 0, "the ligand": -5}}, "ceilings_on_the_rate": {"method": "A rough ceiling, as no path was searched: the equilibrium constant, times the rate at which the two products would rejoin if every collision of hard spheres 5 Å across did so, and at most kT/h. A barrier to rejoining, a change of spin or the need to line up makes the real rate lower, perhaps by powers of ten. It's the forward rate alone, in the high-pressure limit, so a small molecule at a reactor's pressure can be far slower, and a surface far faster. The rates aren't checked against measurements, and an error of 10 kJ/mol changes one 8-fold at 300 °C. The methods share their entropies, whose error can be tenfold too, and isn't in the spread.", "200 °C": {"log10_of_the_rate_per_s": {"ωB97M-V": -6.5, "PBE0-D3(BJ)": -5.6, "r²SCAN-D4": -5.4, "ωB97M(2)": -7.7, "CCSD(T)": -7.7}, "spread_across_methods_in_powers_of_ten": 2.3, "in_ωB97M-V": {"set_by": "the products' parting", "ΔH_kJ_per_mol": 222, "log10_of_the_prefactor_of_exp(−ΔH/RT)_per_s": 18.1}}, "300 °C": {"log10_of_the_rate_per_s": {"ωB97M-V": -2.2, "PBE0-D3(BJ)": -1.5, "r²SCAN-D4": -1.3, "ωB97M(2)": -3.2, "CCSD(T)": -3.2}, "spread_across_methods_in_powers_of_ten": 1.9, "in_ωB97M-V": {"set_by": "the products' parting", "ΔH_kJ_per_mol": 221, "log10_of_the_prefactor_of_exp(−ΔH/RT)_per_s": 18.0}}, "400 °C": {"log10_of_the_rate_per_s": {"ωB97M-V": 0.8, "PBE0-D3(BJ)": 1.3, "r²SCAN-D4": 1.5, "ωB97M(2)": -0.1, "CCSD(T)": -0.1}, "spread_across_methods_in_powers_of_ten": 1.6, "in_ωB97M-V": {"set_by": "the products' parting", "ΔH_kJ_per_mol": 220, "log10_of_the_prefactor_of_exp(−ΔH/RT)_per_s": 17.9}}}, "species": [{"species": "BiH2(OMe)", "name": "dihydrido(methoxo)bismuth", "formula": "CH5BiO", "spin": "singlet", "starts_relaxed": {"by the learned potential": 24, "by DFT, until clearly higher": 3}, "in_PBE0-D3(BJ)": {"bonds_to_the_centre": [{"ligand": "H", "count": 2, "distances_Å": {"Bi–H": 1.802}, "bond_order": 0.95, "relaxed_force_constant_N_per_m": 187, "ligand's_intrinsic_charge_e": -0.13}, {"ligand": "OMe", "count": 1, "distances_Å": {"Bi–O": 2.064}, "bond_order": 0.76, "relaxed_force_constant_N_per_m": 270, "ligand's_intrinsic_charge_e": -0.47}], "angles_degrees": {"H–Bi–H": [89], "H–Bi–O": [94]}, "centre's_charge_e": {"intrinsic": 0.73, "Bader": 1.2}, "dipole_moment_D": 1.59, "highest_filled_level_eV": -7.48, "orbital_gap_eV": 6.23, "zero_point_energy_kJ_per_mol": 141.2, "entropy_at_298_K_J_per_mol_K": 318, "strongest_harmonic_infrared_bands_[cm⁻¹,km/mol]": [[504, 78], [1106, 150], [1783, 507], [2980, 72], [3032, 43]], "atoms_Å": "Bi 0.000 0.000 0.000; H -0.037 -1.079 1.443; H 0.355 1.387 1.095; C 2.900 -0.375 0.645; O 1.986 -0.376 -0.420; H 2.944 0.597 1.153; H 3.892 -0.595 0.241; H 2.660 -1.138 1.398"}}, {"species": "BiH2", "name": "bismuth dihydride", "formula": "H2Bi", "spin": "doublet", "⟨S²⟩_in_ωB97M-V": 0.753, "starts_relaxed": {"by the learned potential": 8, "by DFT, until clearly higher": 3}, "in_PBE0-D3(BJ)": {"bonds_to_the_centre": [{"ligand": "H", "count": 2, "distances_Å": {"Bi–H": 1.788}, "bond_order": 0.99, "relaxed_force_constant_N_per_m": 197, "ligand's_intrinsic_charge_e": -0.09}], "angles_degrees": {"H–Bi–H": [90]}, "centre's_charge_e": {"intrinsic": 0.19, "Bader": 0.57}, "centre's_intrinsic_spin_population": 1.06, "dipole_moment_D": 0.89, "highest_filled_level_eV": -6.08, "orbital_gap_eV": 3.09, "zero_point_energy_kJ_per_mol": 26.5, "entropy_at_298_K_J_per_mol_K": 243, "strongest_harmonic_infrared_bands_[cm⁻¹,km/mol]": [[773, 23], [1827, 461]], "atoms_Å": "Bi 0.000 0.000 0.000; H -1.733 -0.134 -0.418; H 0.311 -1.560 -0.816"}}, {"species": "OMe", "name": "methoxyl radical", "formula": "CH3O", "smiles": "C[O]", "spin": "doublet", "⟨S²⟩_in_ωB97M-V": 0.754}], "run_times": ["search over shapes, conformers and spins, with the learned potential OrbMol-v2, 3 runs (3 to 8 atoms): 12 to 46 s each on 4 vCPUs (AMD EPYC).", "PBE0-D3(BJ) relaxations and vibrations, in the DFT code, 3 runs (3 to 8 atoms): 26 to 245 s each on 4 vCPUs (AMD EPYC).", "single points in four functionals, with PBE0's charges and bond orders, in the DFT code, 3 runs (3 to 8 atoms): 17 to 82 s each on 4 vCPUs (AMD EPYC).", "PBE0 single points without and with spin–orbit coupling, in the DFT code, 3 runs (3 to 8 atoms): 5 to 9 s each on 4 vCPUs (AMD EPYC).", "CCSD(T) in a triple-zeta basis, and MP2 in a quadruple-zeta one, in the DFT code (8 atoms): 25 s on 8 vCPUs (AMD EPYC).", "CCSD(T) in a triple-zeta basis, and MP2 in a quadruple-zeta one, in the DFT code, 2 runs (3 to 5 atoms): 8 to 16 s each on 4 vCPUs (AMD EPYC).", "PBE0-D3(BJ) single points of the two unrelaxed fragments, in the DFT code (3 atoms): 8 s on 4 vCPUs (AMD EPYC)."]}